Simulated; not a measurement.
{"formula": "Rb2SrGeBr6", "space_group": "P2_1/c", "property": "Bader charges", "method": {"name": "r²SCAN+rVV10, with Bader's analysis of the density", "program": "our DFT code", "known_error": "In our tests on over 100 crystals, our DFT code's and VASP's mean charges of an element differed by 0.01 e in the median, and by about 0.3 e at most, in perchlorates, where our DFT code's match a calculation with all the electrons."}, "notes": ["A Bader charge is not an oxidation state: in a salt it's usually smaller, and in an alloy it also counts how the atoms share the space.", "Our own script averages the atoms' charges, and gives any maximum of the density on a bond between two like atoms of a non-metal or metalloid to those atoms.", "The remaining notes are on the crystal's structure and ground state.", "The gap of a halide in r²SCAN+rVV10 is typically 25 to 35% too narrow, by our tests."], "structure": {"cell": {"a": 7.633, "b": 8.142, "c": 13.486, "beta": 123.92}, "sites": [["Rb", "4e", 0.2809, 0.0801, 0.7521], ["Sr", "2a", 0, 0, 0], ["Ge", "2d", 0.5, 0, 0.5], ["Br", "4e", 0.1655, 0.0169, 0.2602], ["Br", "4e", 0.2431, 0.6851, 0.0461], ["Br", "4e", 0.3691, 0.2043, 0.0474]], "relaxed_in": "r²SCAN+rVV10", "starting_structure": "a calculated one from the Alexandria database"}, "values": {"mean_charges_e": {"Rb": 0.85, "Sr": 1.57, "Ge": 1.05, "Br": -0.72}, "mean_basin_volumes_Å3": {"Rb": 29.0, "Sr": 19.2, "Ge": 17.5, "Br": 41.8}}, "ground_state": {"method": "r²SCAN+rVV10", "program": "our DFT code", "energy_above_hull_meV_per_atom": 44, "magnetic_order": "none"}, "run_times": {"this_property": ["Our DFT code, r²SCAN+rVV10 single point with Bader charges (20 atoms, 60 k-points): 39 s on 16 vCPUs (Intel Xeon)."]}}